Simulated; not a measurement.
{"formula": "Ba3Bi2(PO4)4", "space_group": "C2/c", "property": "point defect", "of": {"defect": "Bi on Ba's site", "site": ["Ba", "4e", 0, 0.0548, 0.25]}, "method": {"name": "DD-RSH-CAM supercell at one k-point, with the atoms held where r²SCAN left them after a search in PBEsol, and corrected for its size", "program": "VASP 6.6.1, with our DFT code for the band gap and the permittivities, and pydefect 0.10.1 for the correction"}, "notes": ["The remaining notes are on the crystal's structure and ground state.", "With spin–orbit coupling a gap in r²SCAN is usually too narrow, so it needn't be nearer the real one than the gap without."], "caution": "Some of these results are doubtful; see the notes after them.", "values": {"stable_charges": null, "transition_levels": null}, "structure": {"cell": {"a": 20.474, "b": 8.804, "c": 8.739, "beta": 109.99}, "sites": [["Ba", "4e", 0, 0.0548, 0.25], ["Ba", "8f", 0.2166, 0.0622, 0.7744], ["Bi", "8f", 0.0812, 0.4418, 0.6843], ["P", "8f", 0.1112, 0.2127, 0.9876], ["P", "8f", 0.1447, 0.3061, 0.4508], ["O", "8f", 0.0651, 0.319, 0.4031], ["O", "8f", 0.0737, 0.0889, 0.0467], ["O", "8f", 0.0795, 0.3736, -0.0034], ["O", "8f", 0.0949, 0.1934, 0.7987], ["O", "8f", 0.1695, 0.4263, 0.3517], ["O", "8f", 0.1733, 0.358, 0.6347], ["O", "8f", 0.1708, 0.1485, 0.4386], ["O", "8f", 0.1896, 0.2079, 0.0731]], "relaxed_in": "r²SCAN", "starting_structure": "a measured one from the Crystallography Open Database"}, "ground_state": {"method": "r²SCAN", "program": "our DFT code", "energy_above_hull_meV_per_atom": 0, "magnetic_order": "none"}, "notes_on_the_results": {"notes": ["Charges from +3 to −1 were calculated, in a supercell of 100 atoms whose images lie 11.1 Å apart. There, at one mean-value k-point, away from Γ, VASP relaxed 19 defect structures with PBEsol, and then, with r²SCAN, the best at each charge that the defect held. A relaxation stops, often at its first step in the second functional, once it is predicted to gain under 4 meV more in the first or 8 meV in the second, and that gain is counted. One that runs out of steps may have up to 50 meV left. The size correction (after Kumagai and Oba) uses a static permittivity of 9 to 26 by axis. Of two sites it is on the one that is lowest at a charge of +3, by 0.39 eV in PBEsol. Its other charges were started only there, and on another site its levels may differ.", "VASP then ran DD-RSH-CAM on five of the defect's structures and on the perfect cell, with the atoms held. Those are the states that were stable in r²SCAN or might become so, and the hybrid hasn't tested any other charge. The valence-band top is the perfect cell's highest level, moved by r²SCAN's step from its k-point to the true top, and the gap of 7.4 eV is DD-RSH-CAM's by our DFT code. These values leave out spin–orbit coupling, which narrows the ground state's gap by 0.78 eV. DD-RSH-CAM's share of exact exchange falls from 100% at short range to 31% at long range, which is the inverse of the crystal's electronic permittivity, and is half way between at 0.4 Å.", "Its levels in DD-RSH-CAM aren't settled, since not every run finished soundly.", "Counting from the valence-band top, the study from r²SCAN's energies, in HSE06's gap of 5.5 eV, has (+1/0) at 3.83 eV; (0/−1) unsettled at 4.43 eV. That puts (+1/0) 1.70 eV below HSE06's conduction-band bottom. That study's energy at a charge of 0 isn't plain r²SCAN's, whose self-interaction tends to spread a carrier. The trapped electron's energy is taken from its orbital, as calculated in the same structure without that carrier.", "These further numbers aren't settled. By DD-RSH-CAM's own states, at +1, 0 and −1, (+1/−1) lies 2.05 eV below the conduction-band bottom, and the metastable (+1/0) lies 1.84 eV below the conduction-band bottom.", "The remaining notes are on the crystal's structure and ground state.", "The ground state's band edges weren't searched for again with spin–orbit coupling, so its gap with that may be too wide.", "Without spin–orbit coupling, a wide gap in r²SCAN of an oxide of Bi is typically within about 10% of the measured edge of absorption."], "on_the_method": {"known_error": "This sort of defect wasn't checked systematically, but donors' levels deeper than 0.1 eV were 0.4 eV from measured ones on average, and anion vacancies' 0.2 eV."}}, "run_times": {"this_property": ["Our DFT code, r²SCAN DFPT permittivity and Born charges with their ground state (50 atoms, 16 k-points, further k-points of its own for the field's response): 57 s on 16 vCPUs (AMD EPYC).", "Our DFT code, RPA@r²SCAN dielectric matrix at one q-point with its ground state (50 atoms, 1 k-point, 3,088 empty bands, 100 eV screening cutoff): 3.9 min on 16 vCPUs (Intel Xeon).", "Our DFT code, DD-RSH-CAM single point (50 atoms, 9 k-points): 4.3 min on 16 vCPUs (Intel Xeon).", "Our DFT code, DD-RSH-CAM's screened stand-in single point with band energies (50 atoms, 9 k-points, bands at 2 k-points): 11 min on 16 vCPUs (Intel Xeon).", "Our DFT code, r²SCAN single point (50 atoms, 16 k-points): 9 s on 16 vCPUs (AMD EPYC).", "Our DFT code, HSE06 single point with band energies (50 atoms, 9 k-points, bands at 2 k-points): 3.1 min on 16 vCPUs (AMD EPYC).", "Our DFT code, r²SCAN single point with band energies (50 atoms, 32 k-points, bands at 4 k-points): 10 s on 16 vCPUs (AMD EPYC).", "Our DFT code, r²SCAN DFPT Γ-point phonons, permittivity and Born charges with their ground state (50 atoms, 16 k-points, further k-points of its own for the field's response): 2.1 min on 16 vCPUs (AMD EPYC).", "pydefect, finite-size charge corrections, 31 runs: 2 to 5 s each on 4 vCPUs, summing to 76 s.", "Its runs, timed or not, include those on the perfect crystal, and the semilocal search for the defect's structures."]}}